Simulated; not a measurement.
{"formula": "K4AsBr", "space_group": "I4_1/amd", "property": "orbital make-up of the electronic states", "method": {"name": "r²SCAN+rVV10, with Löwdin's projections of the states", "program": "our DFT code", "known_error": "In our tests on 61 crystals, our DFT code and VASP agreed within 0.05 eV on a centre and 1 point on a share nine times in ten, but another choice of orbitals often changes a share by 10 to 60% of itself, and typically moves a centre by 0.1 eV, or by 0.3 for an early metal's d and 0.7 for a metal's p."}, "notes": ["Our DFT code projects the states on free atoms' orbitals, made orthogonal by Löwdin's method, and our own script averages over energy, so counts and shares are approximate.", "A shell's centre is the mean energy of the middle 80% of its filled states, over all its element's atoms, and its marks are the means around their 10% and 90% points. Its count includes its share of the bonds, so a formally empty shell has one too.", "Energies are from the valence-band top, and states are counted down to −17 eV. A shell may have gaps between its marks, so its centre is a mean and needn't be a level. Weight in a distant band can pull a mark far out, and the centre too.", "The shares of the highest filled and the lowest empty state are means over any states that are degenerate with them. Those within 0.3 eV can differ, since a flatter band nearby can outweigh that state.", "These states are calculated without spin–orbit coupling, which would split Br 4p."], "caution": "Some of these results are doubtful; see the notes after them.", "values": {"filled_shells": {"K 3p": {"electrons_per_atom": 6.0, "centre_eV": -14.97, "lower_mark_eV": -15.1, "upper_mark_eV": -14.8}, "As 4s": {"electrons_per_atom": 1.8, "centre_eV": -8.51, "lower_mark_eV": -8.6, "upper_mark_eV": -8.4}, "As 4p": {"electrons_per_atom": 4.8, "centre_eV": -0.37, "lower_mark_eV": -0.7, "upper_mark_eV": -0.1}, "Br 4p": {"electrons_per_atom": 5.8, "centre_eV": -4.68, "lower_mark_eV": -4.8, "upper_mark_eV": -4.6}}, "shares_within_0.3_eV_of_the_valence_band_top_percent": {"As 4p": 88, "the rest": 11}, "shares_within_0.3_eV_of_the_conduction_band_bottom_percent": {"As 4p": 11, "As 4s": 11, "the rest": 78}, "shares_of_the_highest_filled_state_percent": {"As 4p": 94, "the rest": 6}, "shares_of_the_lowest_empty_state_percent": {"As 4s": 12, "the rest": 88}}, "structure": {"origin_choice": 2, "cell": {"a": 7.785, "c": 15.768}, "sites": [["K", "16f", 0.2329, 0, 0], ["As", "4a", 0, 0.75, 0.125], ["Br", "4b", 0, 0.25, 0.375]], "relaxed_in": "r²SCAN+rVV10", "starting_structure": "a calculated one from the Alexandria database"}, "ground_state": {"method": "r²SCAN+rVV10", "program": "our DFT code", "energy_above_hull_meV_per_atom": 34, "magnetic_order": "none"}, "notes_on_the_results": {"notes": ["The highest energy at which K 3p holds most of the states is −14.72 eV, and the next band begins 6.10 eV above that.", "The rest of the states lies in shells that aren't named, such as most elements' outer s, or in no orbital, as between the atoms. At the conduction-band bottom it is so large that the named shells are a poor description. Most metals' empty p shells aren't projected on, so their neighbours' counts and shares take in part of that weight.", "The remaining notes are on the crystal's structure and ground state.", "In r²SCAN+rVV10, a gap as narrow as this crystal's is often half the real one, or less."]}, "run_times": {"this_property": ["Our DFT code, r²SCAN+rVV10 single point with density of states (12 atoms, 5×5×5 k-mesh, 8×8×8 k-mesh for the density of states): 14 s on 16 vCPUs (AMD EPYC)."]}}